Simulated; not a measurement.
{"formula": "BaSr2Zn3", "space_group": "P4/mmm", "property": "relaxed structure and formation energy", "method": {"name": "r²SCAN", "program": "dft", "known_error": "On alloys and other crystals with few anions or none in our tests, it missed measured formation enthalpies by 0.05 eV per atom and volumes by 1.5% on average. Its competing phases and elements may have used any of our builds. Put on one zero, their energies agreed within 0.13 meV per atom in nine of ten, but about one magnetic run in fifty ended in another state."}, "notes": ["A learned potential took the relaxation's first steps, and DFT finished it. No distortion of lower symmetry was looked for, except any that an order of spins or orbitals brings, so the crystal may be unstable against one.", "The hull is built from a list of measured and predicted phases of these elements, in the same method. Most of those were relaxed by a learned potential and then loosely by DFT, which in a few left the potential's cell as it was.", "The states at the Fermi level are averaged over about 0.1 eV.", "A label such as Zn1 counts that element's sites, in the structure's order.", "The formation energy is relative to bcc Ba, fcc Sr (ferromagnetic in r²SCAN, unlike the real metal; the moments lower that metal by about 8 meV per Sr atom) and hcp Zn.", "Our list of phases has no other structure of this formula, so none was compared."], "structure": {"cell": {"a": 3.949, "c": 11.832}, "sites": [["Ba", "1a", 0, 0, 0], ["Sr", "2g", 0, 0, 0.3383], ["Zn", "1d", 0.5, 0.5, 0.5], ["Zn", "2h", 0.5, 0.5, 0.1811]], "relaxed_in": "r²SCAN", "before_relaxation": {"source": "a calculated one from the Alexandria database", "space_group": "P4/mmm", "cell": {"a": 3.984, "c": 11.863}, "sites": [["Ba", "1a", 0, 0, 0], ["Sr", "2g", 0, 0, 0.3389], ["Zn", "1d", 0.5, 0.5, 0.5], ["Zn", "2h", 0.5, 0.5, 0.1796]]}}, "values": {"formation_energy_eV_per_atom": -0.158, "energy_above_hull_meV_per_atom": 41, "cohesive_energy_eV_per_atom": 1.83, "band_gap_eV": 0.0, "states_at_fermi_level_per_eV_per_atom": 0.65, "unenhanced_sommerfeld_coefficient_mJ_per_K2_per_mol_of_atoms": 1.52, "density_g_per_cm3": 4.58, "volume_Å3_per_atom": 30.76, "magnetic_order": "none", "dimensions_of_bonding": 3, "is_polar": false, "nearest_neighbours_Å": {"Sr–Zn": 3.36, "Ba–Zn": 3.52}, "neighbours": {"Ba": "8 Zn at 3.52 Å, 4 Ba at 3.95 Å and 2 Sr at 4.00 Å", "Sr": "8 Zn (4 at 3.36 and 4 at 3.39 Å), 5 Sr (1 at 3.83 and 4 at 3.95 Å) and 1 Ba at 4.00 Å", "Zn1": "8 Sr at 3.39 Å", "Zn2": "4 Sr at 3.36 Å and 4 Ba at 3.52 Å"}, "shortest_distances_of_other_pairs_Å": {"Zn–Zn": 3.77}, "lowest_mixture_of_other_formulas": [{"formula": "SrZn", "space_group": "Pnma", "share_of_atoms": 0.5, "formation_energy_eV_per_atom": -0.201, "structure_is_from": "the Materials Project"}, {"formula": "Ba2Zn", "space_group": "I4/mmm", "share_of_atoms": 0.25, "formation_energy_eV_per_atom": -0.149, "structure_is_from": "the Materials Project"}, {"formula": "SrZn2", "space_group": "Imma", "share_of_atoms": 0.25, "formation_energy_eV_per_atom": -0.246, "structure_is_from": "the Materials Project"}], "energy_above_that_mixture_meV_per_atom": 41}, "notes_on_the_results": {"notes": ["The relaxed crystal is itself among the listed phases, one from Alexandria.", "No lower state came from starting with parallel or opposed spins. The first, coarse run had moments, which died in the relaxation."]}, "run_times": {"relaxation_and_ground_state": ["The learned potential PET-MAD, first guess at the structure, which DFT may not use (6 atoms): 11 s on 4 vCPUs (AMD EPYC).", "r²SCAN single point, 14 runs: from 6 s (6 atoms, 243 k-points, light settings) to 21 s (6 atoms, 243 k-points, spin-polarised, light settings) on 4 vCPUs (AMD EPYC), summing to 3.1 min.", "r²SCAN relaxation, 3 runs (6 atoms, 4 steps): from 9 s (486 k-points) to 14 s (196 k-points, spin-polarised) on 16 vCPUs (AMD EPYC), summing to 33 s.", "r²SCAN single point with band energies (6 atoms, 256 k-points, bands at 126 k-points): 17 s on 4 vCPUs (AMD EPYC).", "Together these used 23 vCPU-minutes."]}}